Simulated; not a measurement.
{"material": "amorphous Be₀.₆Hf₀.₄O₁.₄ on 4H-SiC", "family": "amorphous insulators on GaN and silicon carbide", "design": {"channel": "4H-SiC", "host": "Be", "guest": "Hf", "share": 0.4, "nitrogen": 0}, "what": "one cell of amorphous Be₀.₆Hf₀.₄O₁.₄", "formula": "Be30Hf20O70", "method": "Quenched from the melt with the learned potential PET-MAD, which also gave the vibrations, and relaxed with its cell in r²SCAN (our DFT code). The gap with vibrations is from one snapshot, so its difference from the gap at rest is noisy. A gap is at Γ. It passes over one filled level for every 20 anions, and up to as many empty ones that are spread over fewer than ten atoms. The optical permittivity is from r²SCAN in VASP.", "check_against_measurements": {"summary": "Barriers for holes were compared with 18 photoemission values from three groups, mostly of simple oxides on GaN. A change of insulator within one group's values was 0.63 eV off, against 1.03 eV for predicting no change, but among the metal oxides alone it was hardly better than predicting no change. Barriers for electrons failed the same check (1.6 eV off, no better than no change), and oxynitrides, the interface's own dipole and the other properties are unchecked.", "properties": {"barrier for holes": {"bar": "missed, with an error in a change of 0.63 eV, where 0.5 was allowed and predicting no change gives 1.03", "least_change_taken_as_resolved": "0.65 eV"}}, "failed": {"barrier for electrons": "an error in a change of 1.63 eV, against a bar of 0.50 and 1.60 for predicting no change"}}, "known_limit": "Against 12 measured cases on GaN and SiC, ten of this method's conduction edges were within about 0.8 eV, as often high as low. MgO's was about 3 eV too low, and that of an oxide of Al and Ti 1.5 eV too high. So a change in the barrier for electrons between insulators was no better than predicting none.", "caveats": ["By our own rule, a cell is partly crystallised if its cations' strongest Bragg peak is over half a perfect crystal's. Glassy ones have 0.15 to 0.4 of it, and some lie between.", "The hybrid's gaps of these glasses can miss those of real films by about 2 eV either way. Silica's is 9.9 eV against a measured 8.9 (Afanas'ev and Stesmans, 2000), and MgO's barriers on GaN are 2.3 eV for holes and 0.1 for electrons, against a measured 1.2 and 2.8 (Supardan and colleagues, 2019)."], "quench_ps": 14.1, "partly_crystallised": false, "density_g_cm3": 6.377, "optical_permittivity_zz": 3.547, "gap_ev": {"r2scan": 4.994, "hse06": 6.127, "dielectric_dependent_pbe0": 7.21, "dielectric_dependent_pbe0_with_vibrations": 7.133}, "cations": {"Be": {"anions_around": 3.5, "median_bond_angstrom": 1.601}, "Hf": {"anions_around": 6.45, "median_bond_angstrom": 2.109}}, "largest_force_left_ev_angstrom": 0.048, "structure_from_learned_potential": {"lattice_angstrom": [[10.902, 0.0, 0.0], [0.0, 10.902, 0.0], [0.0, 0.0, 10.902]], "sites_fractional": [["O", 0.9305, 0.1933, 0.7378], ["O", 0.3696, 0.2357, 0.8295], ["O", 0.5993, 0.0701, 0.8497], ["O", 0.1638, 0.9097, 0.2958], ["O", 0.8069, 0.7262, 0.9163], ["O", 0.0547, 0.9654, 0.0867], ["O", 0.3057, 0.1003, 0.2907], ["Hf", 0.0014, 0.9863, 0.2578], ["Hf", 0.9079, 0.5732, 0.8225], ["Hf", 0.3403, 0.4032, 0.1601], ["O", 0.5299, 0.9321, 0.0357], ["O", 0.53, 0.9989, 0.579], ["O", 0.5947, 0.8438, 0.2533], ["O", 0.5801, 0.3643, 0.435], ["Be", 0.0833, 0.8381, 0.034], ["O", 0.1906, 0.8036, 0.7202], ["Be", 0.3212, 0.8464, 0.7661], ["Be", 0.1915, 0.6711, 0.6681], ["Hf", 0.7394, 0.2057, 0.7847], ["Hf", 0.2016, 0.6054, 0.9798], ["O", 0.589, 0.2111, 0.6572], ["Hf", 0.6348, 0.4772, 0.2909], ["Hf", 0.6956, 0.6255, 0.0295], ["Be", 0.2301, 0.0207, 0.6205], ["Hf", 0.5909, 0.1804, 0.4779], ["Hf", 0.0805, 0.3131, 0.6589], ["Be", 0.8626, 0.4081, 0.5839], ["O", 0.1564, 0.3246, 0.8287], ["O", 0.6845, 0.8232, 0.6916], ["Be", 0.0676, 0.5101, 0.2262], ["Be", 0.4454, 0.6875, 0.5712], ["Be", 0.257, 0.9833, 0.3689], ["O", 0.4287, 0.7967, 0.6712], ["O", 0.0247, 0.856, 0.9057], ["Hf", 0.4641, 0.0694, 0.16], ["Hf", 0.3937, 0.4147, 0.4818], ["Be", 0.2414, 0.806, 0.2166], ["O", 0.464, 0.4294, 0.6691], ["O", 0.7618, 0.0411, 0.6628], ["O", 0.3369, 0.468, 0.9734], ["Hf", 0.9082, 0.1028, 0.5646], ["O", 0.8851, 0.8364, 0.2713], ["Be", 0.9285, 0.5122, 0.3653], ["O", 0.964, 0.7288, 0.7252], ["O", 0.7952, 0.2262, 0.9658], ["Be", 0.5614, 0.7584, 0.3575], ["O", 0.4422, 0.486, 0.2966], ["O", 0.7067, 0.8907, 0.455], ["O", 0.0336, 0.5658, 0.9523], ["Hf", 0.3177, 0.4169, 0.7809], ["Be", 0.7955, 0.1055, 0.0551], ["O", 0.6413, 0.1141, 0.0875], ["Be", 0.0249, 0.9907, 0.9558], ["Be", 0.8891, 0.699, 0.2469], ["O", 0.1138, 0.6645, 0.5394], ["O", 0.4042, 0.2171, 0.498], ["O", 0.4647, 0.2589, 0.1261], ["O", 0.7607, 0.4946, 0.9127], ["Be", 0.6332, 0.9453, 0.3404], ["O", 0.1178, 0.1187, 0.6304], ["O", 0.7562, 0.3595, 0.6754], ["Be", 0.9931, 0.7166, 0.585], ["Be", 0.8539, 0.8663, 0.4162], ["O", 0.2929, 0.9664, 0.5049], ["O", 0.3126, 0.9998, 0.7387], ["O", 0.7712, 0.5874, 0.6914], ["O", 0.7903, 0.6139, 0.1864], ["Be", 0.3749, 0.9045, 0.0133], ["Be", 0.3428, 0.6892, 0.4088], ["O", 0.9454, 0.9794, 0.4405], ["O", 0.8262, 0.5022, 0.463], ["O", 0.1723, 0.7514, 0.0895], ["O", 0.2404, 0.6985, 0.3215], ["O", 0.086, 0.0932, 0.8887], ["Hf", 0.6281, 0.4807, 0.7514], ["O", 0.9716, 0.4594, 0.6829], ["O", 0.3515, 0.5939, 0.5133], ["Be", 0.1892, 0.2085, 0.2474], ["O", 0.3341, 0.0476, 0.0121], ["Hf", 0.2317, 0.1842, 0.9463], ["O", 0.5948, 0.4755, 0.1069], ["O", 0.5687, 0.6306, 0.6136], ["Hf", 0.6435, 0.3025, 0.0476], ["O", 0.2304, 0.5817, 0.7807], ["O", 0.5593, 0.0676, 0.328], ["O", 0.0076, 0.6242, 0.3096], ["Hf", 0.8887, 0.2498, 0.3061], ["O", 0.2409, 0.3811, 0.6037], ["Be", 0.0619, 0.8377, 0.7648], ["O", 0.2145, 0.2597, 0.1121], ["O", 0.8906, 0.7548, 0.5006], ["Be", 0.0351, 0.0856, 0.7567], ["O", 0.3696, 0.87, 0.1642], ["Be", 0.666, 0.9394, 0.5965], ["O", 0.9518, 0.289, 0.5139], ["O", 0.6018, 0.3312, 0.8689], ["O", 0.2762, 0.3234, 0.3325], ["O", 0.3594, 0.7986, 0.91], ["O", 0.1848, 0.51, 0.1497], ["O", 0.9792, 0.4112, 0.2791], ["O", 0.5585, 0.6469, 0.843], ["Be", 0.6348, 0.0111, 0.9763], ["Be", 0.4735, 0.7156, 0.9347], ["Be", 0.5623, 0.7366, 0.7206], ["Be", 0.3308, 0.2016, 0.3837], ["O", 0.7381, 0.331, 0.2251], ["Be", 0.4212, 0.8998, 0.5452], ["O", 0.9755, 0.9582, 0.7147], ["O", 0.8675, 0.1101, 0.1834], ["Hf", 0.7354, 0.6665, 0.5335], ["O", 0.5307, 0.7035, 0.0638], ["O", 0.6352, 0.64, 0.3785], ["Hf", 0.8282, 0.8757, 0.8075], ["Hf", 0.4655, 0.1039, 0.7389], ["Be", 0.5115, 0.8244, 0.1392], ["O", 0.7756, 0.1676, 0.4383], ["O", 0.45, 0.7826, 0.4437], ["Be", 0.1227, 0.6745, 0.3958], ["O", 0.0628, 0.1652, 0.2999], ["O", 0.7921, 0.9871, 0.9508]]}, "structure_after_r2scan": {"lattice_angstrom": [[10.973, 0.111, 0.094], [0.111, 11.085, -0.007], [0.094, -0.007, 10.62]], "sites_fractional": [["O", 0.9269, 0.1921, 0.7354], ["O", 0.3683, 0.235, 0.8303], ["O", 0.6, 0.0752, 0.8551], ["O", 0.1674, 0.9122, 0.2995], ["O", 0.8044, 0.728, 0.9161], ["O", 0.0709, 0.9669, 0.0848], ["O", 0.3059, 0.1038, 0.2931], ["Hf", 0.0061, 0.9877, 0.2576], ["Hf", 0.9069, 0.5767, 0.8211], ["Hf", 0.3386, 0.4, 0.1619], ["O", 0.534, 0.9332, 0.0359], ["O", 0.5316, 0.9963, 0.5815], ["O", 0.5957, 0.8447, 0.2539], ["O", 0.5771, 0.3632, 0.4384], ["Be", 0.0893, 0.8391, 0.0325], ["O", 0.1936, 0.7998, 0.719], ["Be", 0.3209, 0.8467, 0.7687], ["Be", 0.1974, 0.6677, 0.6619], ["Hf", 0.7364, 0.2073, 0.7843], ["Hf", 0.1968, 0.6022, 0.9807], ["O", 0.5864, 0.2083, 0.6602], ["Hf", 0.6329, 0.4754, 0.2973], ["Hf", 0.6938, 0.6275, 0.0309], ["Be", 0.2318, 0.024, 0.6223], ["Hf", 0.5907, 0.1822, 0.4771], ["Hf", 0.0779, 0.3122, 0.6574], ["Be", 0.8599, 0.4069, 0.5787], ["O", 0.1532, 0.3221, 0.83], ["O", 0.6853, 0.8213, 0.6919], ["Be", 0.0628, 0.5071, 0.2188], ["Be", 0.445, 0.6893, 0.5735], ["Be", 0.2614, 0.9852, 0.3682], ["O", 0.4319, 0.7999, 0.6734], ["O", 0.022, 0.8557, 0.9067], ["Hf", 0.4666, 0.0713, 0.1613], ["Hf", 0.3902, 0.4167, 0.4861], ["Be", 0.2441, 0.808, 0.2175], ["O", 0.4624, 0.4309, 0.6717], ["O", 0.7621, 0.0374, 0.6639], ["O", 0.3383, 0.4679, 0.9732], ["Hf", 0.9066, 0.1008, 0.5619], ["O", 0.8937, 0.8377, 0.2624], ["Be", 0.9181, 0.5139, 0.3513], ["O", 0.9629, 0.7323, 0.7236], ["O", 0.7933, 0.2244, 0.9673], ["Be", 0.5552, 0.7553, 0.3514], ["O", 0.4377, 0.4841, 0.3003], ["O", 0.7105, 0.8884, 0.4547], ["O", 0.0289, 0.568, 0.9563], ["Hf", 0.3148, 0.4129, 0.784], ["Be", 0.7959, 0.1051, 0.0576], ["O", 0.6437, 0.1133, 0.0931], ["Be", 0.0263, 0.9893, 0.9551], ["Be", 0.8955, 0.7019, 0.2387], ["O", 0.1125, 0.6604, 0.5369], ["O", 0.4047, 0.2202, 0.5022], ["O", 0.4666, 0.2593, 0.1315], ["O", 0.7612, 0.4988, 0.9094], ["Be", 0.6329, 0.9424, 0.3434], ["O", 0.1187, 0.1205, 0.6281], ["O", 0.7518, 0.3595, 0.6695], ["Be", 0.9921, 0.7143, 0.5809], ["Be", 0.8568, 0.8632, 0.4114], ["O", 0.2983, 0.9686, 0.5062], ["O", 0.3096, 0.002, 0.7448], ["O", 0.7723, 0.5872, 0.6862], ["O", 0.7973, 0.6182, 0.1842], ["Be", 0.3768, 0.9085, 0.0151], ["Be", 0.3388, 0.6889, 0.4125], ["O", 0.9444, 0.9728, 0.4419], ["O", 0.8175, 0.5007, 0.4532], ["O", 0.1755, 0.7503, 0.0882], ["O", 0.2407, 0.6984, 0.3201], ["O", 0.0812, 0.0933, 0.8878], ["Hf", 0.6293, 0.4832, 0.7509], ["O", 0.9671, 0.4562, 0.6806], ["O", 0.3468, 0.5988, 0.5244], ["Be", 0.1907, 0.2068, 0.2489], ["O", 0.3388, 0.0499, 0.0112], ["Hf", 0.2276, 0.1779, 0.9435], ["O", 0.599, 0.4766, 0.1094], ["O", 0.568, 0.6315, 0.6139], ["Hf", 0.6431, 0.3018, 0.0536], ["O", 0.228, 0.5787, 0.7811], ["O", 0.5589, 0.0639, 0.3316], ["O", 0.008, 0.6204, 0.3034], ["Hf", 0.8918, 0.2521, 0.3049], ["O", 0.237, 0.3819, 0.6024], ["Be", 0.0635, 0.8371, 0.7614], ["O", 0.2155, 0.2581, 0.1106], ["O", 0.8911, 0.7483, 0.4928], ["Be", 0.0332, 0.0858, 0.7537], ["O", 0.3703, 0.8738, 0.1672], ["Be", 0.6678, 0.9383, 0.5976], ["O", 0.9495, 0.289, 0.5081], ["O", 0.6043, 0.336, 0.8716], ["O", 0.2727, 0.3225, 0.3353], ["O", 0.3632, 0.8046, 0.9119], ["O", 0.1842, 0.5066, 0.1504], ["O", 0.9747, 0.411, 0.2683], ["O", 0.5612, 0.6501, 0.8473], ["Be", 0.6395, 0.0118, 0.9798], ["Be", 0.4725, 0.7177, 0.9399], ["Be", 0.564, 0.7375, 0.7232], ["Be", 0.3282, 0.2036, 0.3894], ["O", 0.7377, 0.3297, 0.2282], ["Be", 0.4234, 0.8995, 0.5474], ["O", 0.9784, 0.9593, 0.7122], ["O", 0.8733, 0.1109, 0.182], ["Hf", 0.733, 0.6713, 0.5299], ["O", 0.5278, 0.7043, 0.0718], ["O", 0.6301, 0.6402, 0.3745], ["Hf", 0.8304, 0.8759, 0.8071], ["Hf", 0.4658, 0.0999, 0.7431], ["Be", 0.5116, 0.8284, 0.1402], ["O", 0.7754, 0.1668, 0.438], ["O", 0.446, 0.7798, 0.4425], ["Be", 0.1212, 0.6691, 0.3901], ["O", 0.0645, 0.1635, 0.3021], ["O", 0.7934, 0.9873, 0.9538]]}, "run_times": ["r²SCAN and HSE06 on the channel's crystal in our DFT code (8 atoms): 8 s on 16 vCPUs (Intel Xeon).", "melt, quench and vibrations of the glass with PET-MAD, 6 runs (120 atoms): 1,316 to 4,186 s each on 4 vCPUs (AMD EPYC, Intel Xeon).", "r²SCAN relaxation of the glass in our DFT code, 6 runs (120 atoms): 196 to 1,055 s each on 16 vCPUs (AMD EPYC, Intel Xeon).", "levels of the glass in our DFT code, once with HSE06 and twice with dielectric-dependent PBE0, 6 runs (120 atoms): 458 to 954 s each on 16 vCPUs (AMD EPYC, Intel Xeon).", "melt and quench of the insulator on the channel with PET-MAD, 10 runs (288 atoms): 1,137 to 2,599 s each on 16 vCPUs (AMD EPYC).", "r²SCAN relaxation of the stack in our DFT code, 10 runs (384 atoms): 212 to 496 s each on 16 vCPUs (Intel Xeon)."]}